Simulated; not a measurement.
{"formula": "Mg4Pt5Al", "space_group": "P4/mmm", "property": "relaxed structure and formation energy", "method": {"name": "r²SCAN", "program": "our DFT code", "known_error": "On alloys and other crystals with few anions or none in our tests, it missed measured formation enthalpies by 0.05 eV per atom and volumes by 1.5% on average. Its competing phases and elements may have used any of our builds. Put on one zero, their energies agreed within 0.13 meV per atom in nine of ten, but about one magnetic run in fifty ended in another state."}, "notes": ["A learned potential took the relaxation's first steps, and DFT finished it. No distortion of lower symmetry was looked for, except any that an order of spins or orbitals brings, so the crystal may be unstable against one.", "The values with spin–orbit coupling rest on a further run, with no atom moved. All the others leave it out. In our tests on six compounds, our DFT code and VASP differed by 0.01 eV per atom on average in the coupling's effect on the formation energy.", "The hull is built from a list of measured and predicted phases of these elements, in the same method. Most of those were relaxed by a learned potential and then loosely by DFT, which in a few left the potential's cell as it was.", "In our tests the cohesive energies of 22 transition metals missed by 0.4 eV per atom on average, and a compound carries its elements' errors in proportion.", "The states at the Fermi level are averaged over about 0.1 eV.", "A label such as Mg1 counts that element's sites, in the structure's order.", "The formation energy is relative to hcp Mg, fcc Pt and fcc Al.", "Our list of phases has no other structure of this formula, so none was compared."], "structure": {"cell": {"a": 2.951, "c": 17.533}, "sites": [["Mg", "2g", 0, 0, 0.1008], ["Mg", "2g", 0, 0, 0.3021], ["Pt", "1c", 0.5, 0.5, 0], ["Pt", "2h", 0.5, 0.5, 0.2016], ["Pt", "2h", 0.5, 0.5, 0.411], ["Al", "1b", 0, 0, 0.5]], "relaxed_in": "r²SCAN", "before_relaxation": {"source": "a calculated one from the Open Quantum Materials Database", "space_group": "P4/mmm", "cell": {"a": 2.966, "c": 17.749}, "sites": [["Mg", "2g", 0, 0, 0.1006], ["Mg", "2g", 0, 0, 0.3018], ["Pt", "1c", 0.5, 0.5, 0], ["Pt", "2h", 0.5, 0.5, 0.2019], ["Pt", "2h", 0.5, 0.5, 0.4106], ["Al", "1b", 0, 0, 0.5]]}}, "values": {"formation_energy_eV_per_atom": -0.958, "energy_above_hull_meV_per_atom": 8, "cohesive_energy_eV_per_atom": 4.84, "band_gap_eV": 0.0, "states_at_fermi_level_per_eV_per_atom": 0.26, "unenhanced_sommerfeld_coefficient_mJ_per_K2_per_mol_of_atoms": 0.61, "density_g_per_cm3": 11.96, "volume_Å3_per_atom": 15.27, "magnetic_order": "none", "formation_energy_with_spin_orbit_eV_per_atom": -0.921, "band_gap_with_spin_orbit_eV": 0.0, "states_at_fermi_level_with_spin_orbit_per_eV_per_atom": 0.26, "dimensions_of_bonding": 3, "is_polar": false, "nearest_neighbours_Å": {"Pt–Al": 2.61, "Mg–Pt": 2.73}, "neighbours": {"Mg1": "8 Pt (4 at 2.73 and 4 at 2.74 Å) and 4 Mg at 2.95 Å [cuboctahedron]", "Mg2": "8 Pt (4 at 2.73 and 4 at 2.83 Å) and 4 Mg at 2.95 Å [cuboctahedron]", "Pt1": "8 Mg at 2.73 Å and 4 Pt at 2.95 Å [cuboctahedron]", "Pt2": "8 Mg (4 at 2.73 and 4 at 2.74 Å) and 4 Pt at 2.95 Å [cuboctahedron]", "Pt3": "4 Al at 2.61 Å, 4 Mg at 2.83 Å and 4 Pt at 2.95 Å", "Al": "8 Pt at 2.61 Å and 4 Al at 2.95 Å [distorted cuboctahedron]"}, "shortest_distances_of_other_pairs_Å": {"Mg–Al": 3.47}, "lowest_mixture_of_other_formulas": [{"formula": "Mg5Pt6Al", "space_group": "Immm", "share_of_atoms": 0.8, "formation_energy_eV_per_atom": -0.958, "structure_is_from": "Alexandria"}, {"formula": "Mg2Pt3Al", "space_group": "Cmmm", "share_of_atoms": 0.2, "formation_energy_eV_per_atom": -0.996, "structure_is_from": "Alexandria"}], "energy_above_that_mixture_meV_per_atom": 8}, "notes_on_the_results": {"notes": ["The relaxed crystal is itself among the listed phases, one from OQMD.", "No lower state came from starting with parallel spins."]}, "run_times": {"relaxation_and_ground_state": ["The learned potential PET-MAD, first guess at the structure, which DFT may not use (10 atoms): 10 s on 4 vCPUs (Intel Xeon).", "Our DFT code, r²SCAN single point, 4 runs (10 atoms): from 8 s (196 k-points, light settings) to 17 s (576 k-points) on 4 vCPUs (AMD EPYC), summing to 51 s.", "Our DFT code, r²SCAN relaxation (10 atoms, 324 k-points, 4 steps): 9 s on 16 vCPUs (AMD EPYC).", "Our DFT code, r²SCAN single point (10 atoms, 196 k-points, spin-polarised, light settings): 12 s on 4 vCPUs (AMD EPYC).", "Our DFT code, r²SCAN single point with band energies (10 atoms, 507 k-points, bands at 169 k-points): 15 s on 16 vCPUs (AMD EPYC).", "Our DFT code, r²SCAN single point with density of states (10 atoms, 162 k-points, 1,296-point k-mesh for the density of states): 23 s on 4 vCPUs (AMD EPYC).", "Our DFT code, r²SCAN+SOC single point with density of states (10 atoms, 162 k-points, 1,296-point k-mesh for the density of states): 25 s on 16 vCPUs (AMD EPYC).", "Together these used 19 vCPU-minutes."]}}